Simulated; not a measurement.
{"formula": "YBiMoO6", "space_group": "P-31c", "property": "orbital make-up of the electronic states", "method": {"name": "r²SCAN, with Löwdin's projections of the states", "program": "our DFT code", "known_error": "In our tests on 61 crystals, our DFT code and VASP agreed within 0.05 eV on a centre and 1 point on a share nine times in ten, but another choice of orbitals often changes a share by 10 to 60% of itself, and typically moves a centre by 0.1 eV, or by 0.3 for an early metal's d and 0.7 for a metal's p."}, "notes": ["Our DFT code projects the states on free atoms' orbitals, made orthogonal by Löwdin's method, and our own script averages over energy, so counts and shares are approximate.", "A shell's centre is the mean energy of the middle 80% of its filled states, over all its element's atoms, and its marks are the means around their 10% and 90% points. Its count includes its share of the bonds, so a formally empty shell has one too.", "What a shell has below the lowest energy that is counted, as in the 2s bands of N, O and F, is left out, so its count can be short.", "Energies are from the valence-band top, and states are counted down to −12 eV, or −17 for Bi 6s. A shell may have gaps between its marks, so its centre is a mean and needn't be a level. Weight in a distant band can pull a mark far out, and the centre too.", "The shares of the highest filled and the lowest empty state are means over any states that are degenerate with them. Those within 0.3 eV can differ, since a flatter band nearby can outweigh that state.", "The rest of the states lies in shells that aren't named, such as most elements' outer s, or in no orbital, as between the atoms. Most metals' empty p shells aren't projected on, so their neighbours' counts and shares take in part of that weight.", "The d shell of Y is wide enough to take in part of the neighbours' states, so its weight in the filled states can be too high.", "These states are calculated without spin–orbit coupling, which would split Bi 6p.", "The remaining notes are on the crystal's structure and ground state.", "The gap in r²SCAN is typically 20 to 30% too narrow, by our tests.", "With spin–orbit coupling a gap in r²SCAN is usually too narrow, so it needn't be nearer the real one than the gap without."], "values": {"filled_shells": {"Y 4d": {"electrons_per_atom": 1.1, "centre_eV": -3.74, "lower_mark_eV": -5.8, "upper_mark_eV": -1.8}, "Bi 6s": {"electrons_per_atom": 1.8, "centre_eV": -8.74, "lower_mark_eV": -10.2, "upper_mark_eV": -1.2}, "Bi 6p": {"electrons_per_atom": 1.2, "centre_eV": -4.61, "lower_mark_eV": -6.1, "upper_mark_eV": -2.7}, "Mo 4d": {"electrons_per_atom": 3.3, "centre_eV": -5.16, "lower_mark_eV": -6.0, "upper_mark_eV": -3.5}, "O 2p": {"electrons_per_atom": 4.9, "centre_eV": -3.18, "lower_mark_eV": -5.6, "upper_mark_eV": -1.5}}, "shares_within_0.3_eV_of_the_valence_band_top_percent": {"O 2p": 79, "Bi 6s": 17, "Mo 4d": 1, "the rest": 3}, "shares_within_0.3_eV_of_the_conduction_band_bottom_percent": {"Mo 4d": 57, "O 2p": 22, "Bi 6p": 15, "Y 4d": 2, "the rest": 4}, "shares_of_the_highest_filled_state_percent": {"O 2p": 80, "Bi 6s": 18, "the rest": 2}, "shares_of_the_lowest_empty_state_percent": {"Mo 4d": 58, "Bi 6p": 18, "O 2p": 17, "Y 4d": 2, "the rest": 4}}, "structure": {"cell": {"a": 5.536, "c": 9.488}, "sites": [["Y", "2c", "1/3", "2/3", 0.25], ["Bi", "2b", 0, 0, 0], ["Mo", "2d", "2/3", "1/3", 0.25], ["O", "12i", 0.0432, 0.38, 0.6369]], "relaxed_in": "r²SCAN", "starting_structure": "a calculated one from the Alexandria database"}, "ground_state": {"method": "r²SCAN", "program": "our DFT code", "energy_above_hull_meV_per_atom": 144, "magnetic_order": "none"}, "run_times": {"this_property": ["Our DFT code, r²SCAN single point with density of states (18 atoms, 108 k-points, 864-point k-mesh for the density of states): 19 s on 16 vCPUs (AMD EPYC)."]}}